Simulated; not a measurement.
{"material": "amorphous Al₀.₉Ti₀.₁O₁.₅₅ on GaN", "family": "amorphous insulators on GaN and silicon carbide", "design": {"channel": "GaN", "host": "Al", "guest": "Ti", "share": 0.1, "nitrogen": 0}, "what": "one cell of amorphous Al₀.₉Ti₀.₁O₁.₅₅", "formula": "Al44Ti5O76", "method": "Quenched from the melt with the learned potential PET-MAD, which also gave the vibrations, and relaxed with its cell in r²SCAN (our DFT code). The gap with vibrations is from one snapshot, so its difference from the gap at rest is noisy. A gap is at Γ. It passes over one filled level for every 20 anions, and up to as many empty ones that are spread over fewer than ten atoms. Our DFT code is version 0.2.0, and VASP is version 6.6.1, in our patched build r10. PET-MAD gives forces in two ways, as the gradient of its energy and by a quicker direct prediction, which needn't agree with it. This cell was quenched with the gradient, and the glasses in the method's own check against measurements with the direct forces. The optical permittivity is from r²SCAN in VASP.", "check_against_measurements": {"summary": "Barriers for holes were compared with 18 photoemission values from three groups, mostly of simple oxides on GaN. A change of insulator within one group's values was 0.63 eV off, against 1.03 eV for predicting no change, but among the metal oxides alone it was hardly better than predicting no change. Barriers for electrons failed the same check (1.6 eV off, no better than no change), and oxynitrides, the interface's own dipole and the other properties are unchecked.", "properties": {"barrier for holes": {"bar": "missed, with an error in a change of 0.63 eV, where 0.5 was allowed and predicting no change gives 1.03", "least_change_taken_as_resolved": "0.65 eV"}}, "failed": {"barrier for electrons": "an error in a change of 1.63 eV, against a bar of 0.50 and 1.60 for predicting no change"}}, "known_limit": "Against 12 measured cases on GaN and SiC, ten of this method's conduction edges were within about 0.8 eV, as often high as low. MgO's was about 3 eV too low, and that of an oxide of Al and Ti 1.5 eV too high. So a change in the barrier for electrons between insulators was no better than predicting none.", "caveats": ["By our own rule, a cell is partly crystallised if its cations' strongest Bragg peak is over half a perfect crystal's. Glassy ones have 0.15 to 0.4 of it, and some lie between.", "The hybrid's gaps of these glasses can miss those of real films by about 2 eV either way. Silica's is 9.9 eV against a measured 8.9 (Afanas'ev and Stesmans, 2000), and MgO's barriers on GaN are 2.3 eV for holes and 0.1 for electrons, against a measured 1.2 and 2.8 (Supardan and colleagues, 2019)."], "quench_ps": 14.1, "partly_crystallised": false, "density_g_cm3": 3.015, "optical_permittivity_zz": 2.856, "gap_ev": {"r2scan": 3.887, "hse06": 5.249, "dielectric_dependent_pbe0": 7.101, "dielectric_dependent_pbe0_with_vibrations": 6.746}, "cations": {"Al": {"anions_around": 4.477, "median_bond_angstrom": 1.808}, "Ti": {"anions_around": 5.2, "median_bond_angstrom": 1.931}}, "largest_force_left_ev_angstrom": 0.015, "structure_from_learned_potential": {"lattice_angstrom": [[11.35, 0.0, 0.0], [0.0, 11.35, 0.0], [0.0, 0.0, 11.35]], "sites_fractional": [["O", 0.6194, 0.7312, 0.4846], ["O", 0.0628, 0.1853, 0.7025], ["O", 0.8875, 0.8335, 0.9758], ["O", 0.487, 0.0921, 0.9884], ["O", 0.5033, 0.415, 0.2419], ["O", 0.6714, 0.0243, 0.1609], ["O", 0.0268, 0.858, 0.2876], ["Al", 0.078, 0.5348, 0.3401], ["O", 0.5215, 0.2806, 0.4498], ["O", 0.6883, 0.9244, 0.5931], ["O", 0.6845, 0.6116, 0.7068], ["O", 0.809, 0.8525, 0.3616], ["O", 0.324, 0.655, 0.61], ["O", 0.4999, 0.2603, 0.8118], ["Al", 0.8023, 0.8753, 0.6846], ["O", 0.1039, 0.228, 0.4242], ["Al", 0.977, 0.0597, 0.6116], ["Al", 0.7834, 0.3404, 0.9582], ["Ti", 0.9405, 0.2473, 0.4018], ["Al", 0.6362, 0.0706, 0.5764], ["O", 0.9046, 0.6033, 0.8038], ["Al", 0.3733, 0.5166, 0.6762], ["Al", 0.3943, 0.2033, 0.9237], ["Al", 0.623, 0.1291, 0.0555], ["Al", 0.5311, 0.3765, 0.092], ["Ti", 0.5081, 0.808, 0.1809], ["Al", 0.7971, 0.5054, 0.7424], ["O", 0.4296, 0.631, 0.3795], ["O", 0.4072, 0.3676, 0.6234], ["Al", 0.6236, 0.6597, 0.0433], ["Al", 0.1696, 0.8544, 0.6843], ["Al", 0.2939, 0.6645, 0.3037], ["O", 0.6485, 0.3832, 0.6371], ["O", 0.7677, 0.6245, 0.0022], ["Al", 0.6017, 0.73, 0.7746], ["Ti", 0.4605, 0.2571, 0.3096], ["Al", 0.5766, 0.0453, 0.2876], ["O", 0.2528, 0.809, 0.3428], ["O", 0.2934, 0.9476, 0.7016], ["O", 0.1408, 0.7947, 0.5437], ["Al", 0.8487, 0.5595, 0.1194], ["O", 0.5368, 0.5181, 0.0312], ["Al", 0.4052, 0.2135, 0.6793], ["O", 0.2944, 0.6439, 0.9674], ["Ti", 0.2445, 0.1663, 0.4194], ["O", 0.7355, 0.805, 0.808], ["Al", 0.7851, 0.1074, 0.8136], ["O", 0.8752, 0.3792, 0.6819], ["O", 0.4922, 0.0758, 0.6371], ["O", 0.2815, 0.1632, 0.578], ["Al", 0.8066, 0.4674, 0.3893], ["Al", 0.535, 0.4101, 0.5303], ["O", 0.2055, 0.5653, 0.422], ["Al", 0.2622, 0.2683, 0.1184], ["Al", 0.3643, 0.0082, 0.048], ["O", 0.0476, 0.3995, 0.8459], ["O", 0.9844, 0.6513, 0.4046], ["O", 0.7112, 0.4268, 0.852], ["O", 0.905, 0.1359, 0.3022], ["Al", 0.9129, 0.9791, 0.3186], ["O", 0.8639, 0.2344, 0.8688], ["O", 0.3028, 0.1731, 0.7982], ["Al", 0.9764, 0.2924, 0.7648], ["Al", 0.9136, 0.7493, 0.3104], ["O", 0.3801, 0.7115, 0.1724], ["O", 0.3942, 0.3216, 0.0369], ["O", 0.9713, 0.422, 0.3565], ["O", 0.5066, 0.5593, 0.5832], ["Al", 0.6713, 0.8732, 0.4376], ["Al", 0.1225, 0.8867, 0.4126], ["O", 0.8962, 0.1808, 0.5498], ["O", 0.4287, 0.0874, 0.3605], ["O", 0.461, 0.5007, 0.8062], ["O", 0.0898, 0.9823, 0.6855], ["O", 0.7283, 0.0538, 0.9492], ["Al", 0.76, 0.9325, 0.0608], ["O", 0.1698, 0.5892, 0.2178], ["O", 0.4031, 0.947, 0.186], ["Al", 0.9844, 0.8286, 0.101], ["O", 0.8169, 0.558, 0.5275], ["Al", 0.4338, 0.5835, 0.9331], ["O", 0.4992, 0.7944, 0.6825], ["O", 0.6349, 0.8233, 0.0673], ["Al", 0.359, 0.9355, 0.3535], ["O", 0.7097, 0.1656, 0.6799], ["O", 0.6572, 0.2881, 0.0347], ["O", 0.2753, 0.1351, 0.0421], ["Al", 0.2003, 0.0961, 0.7067], ["O", 0.3284, 0.9029, 0.9476], ["Al", 0.5476, 0.5563, 0.3041], ["O", 0.2965, 0.2632, 0.277], ["O", 0.6589, 0.048, 0.4226], ["Al", 0.043, 0.4162, 0.0], ["O", 0.783, 0.5214, 0.2488], ["O", 0.2325, 0.5107, 0.7567], ["Al", 0.6636, 0.5993, 0.5493], ["O", 0.8899, 0.4214, 0.0429], ["O", 0.0621, 0.5885, 0.6289], ["O", 0.137, 0.346, 0.0909], ["O", 0.8883, 0.9435, 0.1563], ["O", 0.9302, 0.6877, 0.1674], ["O", 0.869, 0.0088, 0.7277], ["O", 0.8932, 0.7819, 0.6138], ["O", 0.1293, 0.7874, 0.0507], ["Al", 0.9377, 0.6527, 0.5576], ["Al", 0.5739, 0.3912, 0.7803], ["O", 0.5521, 0.1891, 0.2015], ["Al", 0.1755, 0.6374, 0.0739], ["Al", 0.4568, 0.7126, 0.5256], ["O", 0.1543, 0.7498, 0.8002], ["Al", 0.7785, 0.2865, 0.5958], ["O", 0.0749, 0.5675, 0.9805], ["O", 0.2179, 0.0126, 0.3879], ["O", 0.4144, 0.8707, 0.4929], ["Al", 0.1859, 0.6456, 0.5489], ["O", 0.7887, 0.324, 0.4427], ["O", 0.538, 0.6967, 0.9107], ["Ti", 0.0969, 0.5657, 0.7978], ["Al", 0.2346, 0.7913, 0.9292], ["Al", 0.8376, 0.716, 0.8912], ["O", 0.6338, 0.4967, 0.4234], ["O", 0.9941, 0.9823, 0.4668], ["Al", 0.4301, 0.9286, 0.6376], ["O", 0.6, 0.6595, 0.2017], ["O", 0.5598, 0.8829, 0.3178]]}, "structure_after_r2scan": {"lattice_angstrom": [[11.392, 0.038, 0.29], [0.038, 11.275, -0.046], [0.29, -0.046, 11.337]], "sites_fractional": [["O", 0.6198, 0.7305, 0.4828], ["O", 0.0633, 0.1857, 0.7016], ["O", 0.8852, 0.8378, 0.9725], ["O", 0.4859, 0.0905, 0.9897], ["O", 0.5037, 0.4189, 0.2408], ["O", 0.6695, 0.0263, 0.1622], ["O", 0.0305, 0.8588, 0.2849], ["Al", 0.086, 0.5319, 0.3354], ["O", 0.5159, 0.2829, 0.446], ["O", 0.6894, 0.9231, 0.5926], ["O", 0.6826, 0.6128, 0.7046], ["O", 0.8124, 0.8521, 0.3622], ["O", 0.3217, 0.6533, 0.609], ["O", 0.4939, 0.2611, 0.8145], ["Al", 0.8028, 0.8754, 0.6796], ["O", 0.1088, 0.2259, 0.4357], ["Al", 0.9803, 0.0603, 0.6101], ["Al", 0.7786, 0.3425, 0.9553], ["Ti", 0.95, 0.2466, 0.4038], ["Al", 0.6361, 0.0702, 0.5804], ["O", 0.902, 0.6058, 0.8006], ["Al", 0.3727, 0.5182, 0.6805], ["Al", 0.3895, 0.1998, 0.9282], ["Al", 0.6189, 0.1277, 0.0558], ["Al", 0.5253, 0.3779, 0.0886], ["Ti", 0.516, 0.8102, 0.184], ["Al", 0.7944, 0.5093, 0.7436], ["O", 0.4335, 0.6341, 0.3781], ["O", 0.407, 0.3673, 0.629], ["Al", 0.623, 0.658, 0.0419], ["Al", 0.1673, 0.8519, 0.6823], ["Al", 0.3018, 0.6627, 0.2964], ["O", 0.6455, 0.3809, 0.6361], ["O", 0.7693, 0.6254, 0.0003], ["Al", 0.6006, 0.7343, 0.7748], ["Ti", 0.456, 0.2666, 0.3078], ["Al", 0.5756, 0.0499, 0.2942], ["O", 0.2572, 0.807, 0.3404], ["O", 0.2886, 0.9447, 0.7091], ["O", 0.1418, 0.7915, 0.5419], ["Al", 0.8496, 0.5626, 0.1154], ["O", 0.5344, 0.5194, 0.03], ["Al", 0.4019, 0.2141, 0.6852], ["O", 0.2912, 0.6468, 0.966], ["Ti", 0.2501, 0.1627, 0.4275], ["O", 0.7337, 0.8077, 0.8066], ["Al", 0.7826, 0.1078, 0.8117], ["O", 0.873, 0.3833, 0.6792], ["O", 0.4904, 0.0743, 0.6418], ["O", 0.2838, 0.1621, 0.5847], ["Al", 0.813, 0.4639, 0.387], ["Al", 0.5363, 0.4084, 0.5313], ["O", 0.2118, 0.5617, 0.4141], ["Al", 0.2559, 0.2685, 0.1249], ["Al", 0.3646, 0.0042, 0.0534], ["O", 0.0426, 0.3993, 0.8421], ["O", 0.9918, 0.6505, 0.4], ["O", 0.7053, 0.4282, 0.8513], ["O", 0.9196, 0.136, 0.3016], ["Al", 0.9177, 0.9791, 0.3184], ["O", 0.859, 0.2358, 0.863], ["O", 0.2975, 0.1711, 0.8056], ["Al", 0.9728, 0.2952, 0.7584], ["Al", 0.9192, 0.748, 0.3091], ["O", 0.3952, 0.7075, 0.1664], ["O", 0.3896, 0.3218, 0.0418], ["O", 0.9797, 0.4191, 0.3559], ["O", 0.5068, 0.5596, 0.5839], ["Al", 0.6718, 0.8737, 0.437], ["Al", 0.1218, 0.8832, 0.411], ["O", 0.9, 0.1832, 0.5535], ["O", 0.4251, 0.0883, 0.366], ["O", 0.4582, 0.5045, 0.8086], ["O", 0.089, 0.9815, 0.6824], ["O", 0.728, 0.0533, 0.9494], ["Al", 0.7632, 0.9357, 0.0613], ["O", 0.1759, 0.5905, 0.2114], ["O", 0.4058, 0.9454, 0.1899], ["Al", 0.9803, 0.8319, 0.0941], ["O", 0.8184, 0.5582, 0.5217], ["Al", 0.4332, 0.5887, 0.9377], ["O", 0.4962, 0.7941, 0.6867], ["O", 0.6391, 0.8241, 0.0666], ["Al", 0.3605, 0.9335, 0.3592], ["O", 0.7075, 0.1651, 0.682], ["O", 0.6513, 0.2877, 0.0322], ["O", 0.2741, 0.1322, 0.0514], ["Al", 0.1975, 0.0949, 0.7116], ["O", 0.3286, 0.9025, 0.9503], ["Al", 0.5554, 0.557, 0.3057], ["O", 0.293, 0.2652, 0.2804], ["O", 0.6582, 0.0504, 0.4251], ["Al", 0.0396, 0.4112, 0.9972], ["O", 0.7934, 0.5201, 0.2496], ["O", 0.2294, 0.5107, 0.7586], ["Al", 0.6645, 0.5989, 0.5477], ["O", 0.8842, 0.4197, 0.0381], ["O", 0.0635, 0.5835, 0.6243], ["O", 0.1326, 0.3457, 0.0896], ["O", 0.8883, 0.947, 0.1565], ["O", 0.9301, 0.6912, 0.1625], ["O", 0.8677, 0.0081, 0.7238], ["O", 0.8956, 0.7782, 0.6115], ["O", 0.1246, 0.7894, 0.0449], ["Al", 0.9409, 0.6477, 0.5541], ["Al", 0.5701, 0.3915, 0.7819], ["O", 0.5472, 0.1895, 0.2018], ["Al", 0.166, 0.6381, 0.0685], ["Al", 0.4567, 0.7112, 0.5251], ["O", 0.1508, 0.7489, 0.8002], ["Al", 0.7788, 0.2871, 0.5969], ["O", 0.0682, 0.5651, 0.98], ["O", 0.2185, 0.0094, 0.3977], ["O", 0.4113, 0.8689, 0.4983], ["Al", 0.1895, 0.6418, 0.5436], ["O", 0.7933, 0.3212, 0.4431], ["O", 0.5398, 0.6994, 0.9139], ["Ti", 0.0912, 0.5655, 0.7949], ["Al", 0.2345, 0.7937, 0.9238], ["Al", 0.8347, 0.7214, 0.8885], ["O", 0.6371, 0.4939, 0.4221], ["O", 0.9934, 0.9802, 0.467], ["Al", 0.427, 0.9274, 0.6427], ["O", 0.6102, 0.6579, 0.2012], ["O", 0.5604, 0.8858, 0.3222]]}, "run_times": ["r²SCAN and HSE06 on the channel's crystal in our DFT code (4 atoms): 11 s on 16 vCPUs (Intel Xeon).", "melt and quench of the insulator on the channel with PET-MAD, 10 runs (302 atoms): 1,320 to 2,757 s each on 16 vCPUs (AMD EPYC).", "r²SCAN relaxation of the stack in our DFT code, 10 runs (392 atoms): 227 to 658 s each on 16 vCPUs (AMD EPYC, Intel Xeon).", "melt, quench and vibrations of the glass with PET-MAD, on its energy's gradient, 6 runs (125 atoms): 5,654 to 5,824 s each on 4 vCPUs (AMD EPYC).", "r²SCAN relaxation of the glass in our DFT code, 6 runs (125 atoms): 121 to 263 s each on 16 vCPUs (AMD EPYC, Intel Xeon).", "levels of the glass in our DFT code, once with HSE06 and twice with dielectric-dependent PBE0, 6 runs (125 atoms): 168 to 220 s each on 16 vCPUs (AMD EPYC)."]}